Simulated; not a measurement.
{"subject": "GaN with Hf on 1.39% of the Ga sites (6.1×10²⁰ cm⁻³)", "series": ["Dopants on 1.39% of the Ga sites of GaN (6.1×10²⁰ cm⁻³)", "Hf on Ga in GaN"], "host": {"name": "GaN", "space_group": "P6_3mc", "conventional_vectors_ang": {"a": [1.592, 2.757, 0.0], "b": [1.592, -2.757, 0.0], "c": [0.0, 0.0, -5.184]}, "about": "Its lattice was relaxed beforehand in our DFT code, with r²SCAN.", "conduction_edge_at": "Γ", "valence_edge_at": "Γ"}, "cell": {"about": "One neutral dopant in a periodic cell with the undoped lattice, so the dopants form an ordered array, all of them substitutional, with no pairs, clusters or compensating defects. It doesn't show whether so much can be dissolved, or how much of it would be active in a real sample. In particular, one neutral dopant can't form a negative DX centre by taking another's electron.", "formula": "Ga71N72Hf", "nearest_dopants_apart_ang": 11.0, "vectors_ang": [[0.0, 11.029, 0.0], [-9.552, 5.515, 0.0], [0.0, 0.0, 15.553]]}, "structure": {"method": "r²SCAN in VASP 6.6.1 (our patched build), on a k-mesh of 3×3×3, through Γ, with our own optimiser. PBEsol first relaxed 6 starts with no symmetry in a cell of 72 atoms: the dopant on its site, with its neighbours moved out or in, with a bond broken in either of two ways, and shaken. r²SCAN then relaxed the lowest few there, each with the symmetry that it nearly had, and the best once more with no symmetry and a bond stretched. The lowest, and up to three others that might be lower at this concentration, were then relaxed in this cell. A form with less symmetry is taken only if it's lower by about 0.03 eV. In r²SCAN, a dopant whose valence differs from the replaced atom's began with a moment, and unless one is given lost it, or was lower without it. A hybrid's own relaxation, which wasn't run, might trap a carrier that this leaves free.", "site": "Ga site, beside 4 N", "point_group": "3m", "keeps_the_site's_symmetry": true, "dopant's_move_ang": 0.05, "bonds_ang": ["N 2.028", "N 2.028", "N 2.028", "N 2.035"], "the_replaced_atom's_bonds_ang": ["N 1.946", "N 1.946", "N 1.946", "N 1.954"], "atoms_near_the_dopant_ang": ["Hf 0.000 0.000 0.000", "N 0.000 1.930 -0.621", "N -1.672 -0.965 -0.621", "N 1.672 -0.965 -0.621", "N 0.000 0.000 2.035", "N 0.000 0.000 -3.138", "Ga 0.000 1.879 -2.596", "Ga -1.627 -0.939 -2.596", "Ga 1.627 -0.939 -2.596", "Ga -1.622 2.804 0.050", "Ga 3.240 0.003 0.050", "Ga 1.622 2.804 0.050", "Ga -1.618 -2.807 0.050", "Ga -3.240 0.003 0.050", "Ga 1.617 -2.807 0.050", "Ga 0.000 1.871 2.671", "Ga -1.620 -0.935 2.671", "Ga 1.620 -0.935 2.671", "N 3.178 1.835 -0.597", "N 0.000 -3.670 -0.597", "N -3.178 1.835 -0.597", "N -1.592 2.760 1.999", "N 3.186 -0.001 1.999", "N 1.593 2.760 1.999", "N -1.594 -2.759 1.999", "N -3.186 -0.001 1.999", "N 1.594 -2.759 1.999"]}, "lattice_strain": {"method": "r²SCAN in VASP 6.6.1 (our patched build): the doped cell's stress, less the undoped cell's and corrected for the plane waves' cutoff and the forces left on its atoms, over the host's stiffness. This is the strain that would free the cell, to first order, averaged over the dopant's orientations. It includes the free carriers' own effect. The bands below are at the undoped lattice, and the gap's further change is the undoped host's under this strain, in r²SCAN.", "known_error": "Against measured lattices, for 17 dopants in Si, Ge, diamond, GaAs, GaSb and two oxides, the median error in the strain over the dopants' density was 0.25 Å³, or 9%, with every sign right, which passed our check. In those oxides, Nb's in SrTiO₃ was 1% too large, and Sn's in In₂O₃ 37% too small. It has no layered host.", "mean_linear_strain_percent": 0.241, "by_axis_percent": {"across c": 0.245, "along c": 0.234}, "linear_strain_over_the_dopants'_density_ang3": 3.96, "gap's_further_change_eV": -0.05}, "bands": {"method": "Each method is a self-consistent run in VASP 6.6.1 (our patched build) on the structure above, with a Gaussian smearing of 0.08 eV and no spin–orbit coupling. Our own script unfolds its orbitals by projecting them on the host's Bloch states. A doped cell's band edge is where most of the weight of the host's edge state has gone, so the dopant's own states may lie in the gap beyond it. Where the dopant splits degenerate states, an edge or valley is the mean of those that fold onto one k-point of the cell. Changes are from the same cell with no dopant, and an edge's own shift is against the mean potential at the cores of the host's atoms beyond the dopant's neighbours. A share on an atom is that of the weight within all the atoms' spheres. Carriers count as free where over half of their orbital (or 35%, if that gives a whole number of them) lies on the host's few states nearest the edge, or nearly all on its nearest dozen, and the edge itself holds some. Two filled orbitals that share one such state evenly count as one. The plane waves reach 430 eV, with the PAW files Ga_d_GW, Hf_pv and N_GW. The undoped host's Fermi surface for that many carriers comes from fine k-meshes of its primitive cell, in the same method, at 0 K, and gives the rigid bands' values. The unfolded band's shift and slope at one pair of k-points then give the values with the dopant, and those with the same carriers in a uniform background in its place. Those points lie away from the array's Bragg planes, on HSE06's surface for the nearest of 0.5, 1, 2 or 3 carriers in the cell. An ordered array also slows an orbital just by mixing in the host's states that it folds nearby, as a random alloy wouldn't. So the slope is divided by that which the same mixture of up to 14 of the nearest would have in the rigid bands. The Fermi level and the edges keep the array's repulsion between those states, except among nearly level ones, whose mean is taken. The optical mass is ne²/ε₀ωp², with ωp unscreened, so a measured plasma edge lies lower by about √ε∞. It has no enhancement by phonons. None of these functionals has the carriers' dynamical screening, which narrows a real doped crystal's gap, and only the hybrid has part of their exchange. The absorption edge is the lowest vertical transition that the carriers don't block, whether or not it's allowed, with no excitons or band tails. The band that holds no carriers is taken to shift as its edge does. The array folds host states near the conduction edge onto each other, and the dopant's self-consistent potential mixes them. The scattering potential is the root-mean-square matrix element between those that first become nearly level, about 0.65 eV from the edge and 0.40 Å⁻¹ apart, times the cell's volume. Where a second band is nearly level at the same wavevector, the mean includes the element with it too, which may be zero by symmetry. In the Born approximation the rate of scattering between them goes as its square. It isn't a mobility, and says nothing of scattering between other states. It's left out where the dopant mixes them strongly with further levels. Levels are from the doped cell's valence edge, and their ranges are over the k-points that were run. The dopant's own are the states with over a quarter of their weight on it, within the energies that were looked at.", "known_error": "The masses missed our check against measured plasma energies: for 10 pairs of host and dopant, HSE06's median error was 32%, and the meta-GGAs' 19 to 34%. In HSE06, Mo in In₂O₃ got no mass, and counts as a miss. P in Ge was within 1%, Sn in In₂O₃ about 10% too light, C in GaAs 45% too heavy, and Nb in SrTiO₃ 65% too light. Two labs' masses for Al in ZnO themselves differ by a factor of 1.8. The rise of the absorption edge, or of the Fermi level over the valence edge, missed our check: for 10 donors in oxides and GaN, HSE06's was always above the measured one, by a median of 0.24 eV, or 82%, and the meta-GGAs' by 0.23 to 0.29 eV. It had the right order in 39 of the 41 pairs of one lab's samples that differ by over 0.05 eV. The gap's narrowing by carriers missed our check: for Si in β-Ga₂O₃ and Zn in GaAs, HSE06 gave only about 12% of that inferred from measurements, and the meta-GGAs about 5%. In our tests on F in ZnO and Al in Si, a cutoff of 620 eV with finer grids moved the meta-GGAs' change of gap, Fermi level and mass by at most 1%. For Al in 54 atoms of Si, a finer k-mesh moved HSE06's by 3%, 1% and under 1%. The array's shape matters. For 147 dopants in two shapes of cell, scaled to one concentration, r²SCAN's change of gap differed by a median of 0.012 eV (28% of it), and for one in ten by over 0.04 eV, or more than its own size. Between two shapes of cell, for 120 donors and acceptors in r²SCAN, the dopant's effect on the Fermi level differed by a median of 0.006 eV (2% of its depth), and for one in ten by over 0.04 eV (9%). Its effect on the mass differed by under 4% of the mass for nine in ten.", "r²SCAN, a meta-GGA": {"k_mesh": "3×3×3, through Γ", "spin": "It was run without spin.", "outcome": "Each dopant gives 1 free electron to the host's conduction band, or 6.1×10²⁰ cm⁻³.", "undoped_gap_eV": 2.326, "gap_change_eV": 0.035, "conduction_edge": {"shift_eV": -0.012, "weight_kept_percent": 99, "on_the_dopant_percent": 0.4}, "valence_edge": {"shift_eV": -0.047, "weight_kept_percent": 97, "on_the_dopant_percent": 0.2, "split_between": [{"shift_eV": -0.376, "weight_percent": 8}, {"shift_eV": -0.018, "weight_percent": 89}]}, "free_electrons": {"with_the_dopant": {"fermi_level_above_the_conduction_edge_eV": 0.952, "fermi_level_above_the_valence_edge_eV": 3.313, "absorption_edge's_rise_eV": 1.105, "optical_mass_in_electron_masses": 0.374, "unscreened_plasma_energy_eV": 1.5}, "undoped_in_a_uniform_background": {"gap_change_eV": -0.012, "fermi_level_above_the_conduction_edge_eV": 0.97, "absorption_edge's_rise_eV": 1.076, "optical_mass_in_electron_masses": 0.369, "unscreened_plasma_energy_eV": 1.51}, "undoped_with_rigid_bands": {"fermi_level_above_the_conduction_edge_eV": 0.968, "absorption_edge's_rise_eV": 1.086, "optical_mass_in_electron_masses": 0.37, "optical_mass_by_axis": {"across c": 0.385, "along c": 0.343}, "unscreened_plasma_energy_eV": 1.51, "states_at_the_fermi_level_per_eV_cm3": 1.3e+21}, "rigid_bands'_change_with_spin_orbit_coupling": {"fermi_level's_depth_eV": 0.0, "optical_mass_percent": 0}}, "band_at_the_fermi_surface": {"slope_over_the_undoped_band's": 0.99, "with_only_the_seven_nearest_put_down_to_the_array": 0.99, "with_the_array's_own_slowing": 0.99, "weight_kept_percent": 98, "on_the_dopant_percent": 0.7, "mostly_in_its_shell": "d", "on_the_replaced_atom_when_undoped_percent": 0.5}, "scattering_potential_for_electrons_eV_ang3": 45.0, "dopant's_own_levels": [{"shell": "d", "lies": "in the conduction band", "mean_eV": 4.49, "range_eV": [4.3, 4.74], "filled_percent": 0, "on_the_dopant_percent": 43}], "energies_looked_at_eV": [-1.2, 5.9]}, "TASK, a meta-GGA made for band gaps": {"k_mesh": "3×3×3, through Γ", "spin": "It was run without spin.", "outcome": "Each dopant gives 1 free electron to the host's conduction band, or 6.1×10²⁰ cm⁻³.", "undoped_gap_eV": 2.982, "gap_change_eV": 0.026, "conduction_edge": {"shift_eV": -0.022, "weight_kept_percent": 99, "on_the_dopant_percent": 0.3}, "valence_edge": {"shift_eV": -0.048, "weight_kept_percent": 97, "on_the_dopant_percent": 0.2, "split_between": [{"shift_eV": -0.387, "weight_percent": 8}, {"shift_eV": -0.018, "weight_percent": 89}]}, "free_electrons": {"with_the_dopant": {"fermi_level_above_the_conduction_edge_eV": 0.93, "fermi_level_above_the_valence_edge_eV": 3.938, "absorption_edge's_rise_eV": 1.077, "optical_mass_in_electron_masses": 0.366, "unscreened_plasma_energy_eV": 1.52}, "undoped_in_a_uniform_background": {"gap_change_eV": -0.024, "fermi_level_above_the_conduction_edge_eV": 0.947, "absorption_edge's_rise_eV": 1.043, "optical_mass_in_electron_masses": 0.361, "unscreened_plasma_energy_eV": 1.53}, "undoped_with_rigid_bands": {"fermi_level_above_the_conduction_edge_eV": 0.943, "absorption_edge's_rise_eV": 1.064, "optical_mass_in_electron_masses": 0.362, "optical_mass_by_axis": {"across c": 0.379, "along c": 0.333}, "unscreened_plasma_energy_eV": 1.52, "states_at_the_fermi_level_per_eV_cm3": 1.3e+21}}, "band_at_the_fermi_surface": {"slope_over_the_undoped_band's": 0.99, "with_only_the_seven_nearest_put_down_to_the_array": 0.99, "with_the_array's_own_slowing": 0.99, "weight_kept_percent": 98, "on_the_dopant_percent": 0.6, "mostly_in_its_shell": "d", "on_the_replaced_atom_when_undoped_percent": 0.5}, "scattering_potential_for_electrons_eV_ang3": 50.0, "dopant's_own_levels": [{"shell": "d", "lies": "in the conduction band", "mean_eV": 5.15, "range_eV": [4.98, 5.46], "filled_percent": 0, "on_the_dopant_percent": 45}], "energies_looked_at_eV": [-1.2, 6.5]}, "LAK, a meta-GGA made for gaps and bonding": {"k_mesh": "3×3×3, through Γ", "spin": "It was run without spin.", "outcome": "Each dopant gives 1 free electron to the host's conduction band, or 6.1×10²⁰ cm⁻³.", "undoped_gap_eV": 2.699, "gap_change_eV": 0.033, "conduction_edge": {"shift_eV": -0.012, "weight_kept_percent": 99, "on_the_dopant_percent": 0.4}, "valence_edge": {"shift_eV": -0.046, "weight_kept_percent": 97, "on_the_dopant_percent": 0.2, "split_between": [{"shift_eV": -0.373, "weight_percent": 8}, {"shift_eV": -0.015, "weight_percent": 89}]}, "free_electrons": {"with_the_dopant": {"fermi_level_above_the_conduction_edge_eV": 0.914, "fermi_level_above_the_valence_edge_eV": 3.647, "absorption_edge's_rise_eV": 1.064, "optical_mass_in_electron_masses": 0.377, "unscreened_plasma_energy_eV": 1.49}, "undoped_in_a_uniform_background": {"gap_change_eV": -0.01, "fermi_level_above_the_conduction_edge_eV": 0.931, "absorption_edge's_rise_eV": 1.037, "optical_mass_in_electron_masses": 0.372, "unscreened_plasma_energy_eV": 1.5}, "undoped_with_rigid_bands": {"fermi_level_above_the_conduction_edge_eV": 0.929, "absorption_edge's_rise_eV": 1.046, "optical_mass_in_electron_masses": 0.373, "optical_mass_by_axis": {"across c": 0.387, "along c": 0.346}, "unscreened_plasma_energy_eV": 1.5, "states_at_the_fermi_level_per_eV_cm3": 1.3e+21}}, "band_at_the_fermi_surface": {"slope_over_the_undoped_band's": 0.99, "with_only_the_seven_nearest_put_down_to_the_array": 0.99, "with_the_array's_own_slowing": 0.99, "weight_kept_percent": 98, "on_the_dopant_percent": 0.7, "mostly_in_its_shell": "d", "on_the_replaced_atom_when_undoped_percent": 0.5}, "scattering_potential_for_electrons_eV_ang3": 52.0, "dopant's_own_levels": [{"shell": "d", "lies": "in the conduction band", "mean_eV": 4.81, "range_eV": [4.64, 5.07], "filled_percent": 0, "on_the_dopant_percent": 46}], "energies_looked_at_eV": [-1.2, 6.2]}, "no_result": {"HSE06": "It wasn't run in this cell."}, "agreement": "The methods agree on the number of free carriers. At the undoped lattice the gap widens in r²SCAN, TASK and LAK. Against the rigid bands', the optical mass changes by no more than 8% in r²SCAN, TASK and LAK."}, "run_times": ["PBEsol relaxation of a doped cell in VASP, 6 runs (72 atoms): 189 to 402 s each on 16 vCPUs (AMD EPYC, Intel Xeon).", "r²SCAN relaxation of a doped cell in VASP, 4 runs (72 to 144 atoms): 2,217 to 6,027 s each on 32 vCPUs (AMD EPYC, Intel Xeon).", "r²SCAN bands of the doped cell in VASP (144 atoms): 2,810 s on 32 vCPUs (AMD EPYC).", "r²SCAN bands of the undoped cell in VASP (144 atoms): 2,691 s on 32 vCPUs (AMD EPYC).", "r²SCAN bands of the undoped cell with carriers in a uniform background in VASP (144 atoms): 1,596 s on 32 vCPUs (Intel Xeon).", "TASK bands of the doped cell in VASP (144 atoms): 1,738 s on 32 vCPUs (AMD EPYC).", "TASK bands of the undoped cell in VASP (144 atoms): 1,520 s on 32 vCPUs (AMD EPYC).", "TASK bands of the undoped cell with carriers in a uniform background in VASP (144 atoms): 2,901 s on 32 vCPUs (AMD EPYC).", "LAK bands of the doped cell in VASP (144 atoms): 3,075 s on 32 vCPUs (AMD EPYC).", "LAK bands of the undoped cell in VASP (144 atoms): 2,446 s on 32 vCPUs (AMD EPYC).", "LAK bands of the undoped cell with carriers in a uniform background in VASP (144 atoms): 2,243 s on 32 vCPUs (AMD EPYC).", "r²SCAN stress of the doped cell in VASP (144 atoms): 4,722 s on 32 vCPUs (AMD EPYC).", "r²SCAN stress of the undoped cell in VASP (144 atoms): 1,853 s on 32 vCPUs (AMD EPYC)."]}